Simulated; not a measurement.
{"formula": "FeTiTaO6", "space_group": "P4_2nm", "property": "magnetic ground state among collinear orders", "method": {"name": "r²SCAN+U (U = 2.5 eV on Fe and 1.4 eV on Ti)", "program": "dft", "known_error": "On oxides and halides with a U in our tests, it told rightly whether a magnet has a net moment or is an antiferromagnet in 158 of 184, missed measured ordered moments by 0.3 μB on average, and gave an order to 10 of 11 that really have none. Its competing phases and elements may have used one too. Put on one zero, their energies agreed within 0.13 meV per atom in nine of ten, but about one magnetic run in fifty ended in another state."}, "notes": ["The moments are spins alone, and a site's is that within a sphere whose radius is about 0.4 of its atom's shortest bond.", "A label such as O1 counts that element's sites, in the structure's order.", "The values with spin–orbit coupling rest on a further run, with no atom moved and the spins started along c. All the others leave it out.", "In our tests on oxides, the gap in r²SCAN with a U missed measured ones by 0.5 eV on average, and was about as often too wide as too narrow."], "caution": "Some of these results are doubtful; see the notes after them.", "structure": {"cell": {"a": 4.654, "c": 9.057}, "sites": [["Fe", "2a", 0, 0, 0], ["Ti", "2a", 0, 0, 0.3319], ["Ta", "2a", 0, 0, 0.6661], ["O", "4c", 0.1928, 0.1928, 0.4977], ["O", "4c", 0.1971, 0.1971, 0.1698], ["O", "4c", 0.2004, 0.2004, 0.8282]], "relaxed_in": "r²SCAN+U (U = 2.5 eV on Fe and 1.4 eV on Ti)", "starting_structure": "a calculated one from the Materials Project"}, "values": {"magnetic_order": "antiferromagnetic", "kind_of_order_is_decided_in_this_method": true, "net_moment_μB_per_formula_unit": 0.0, "site_moments_μB": {"Fe": [4.02, -4.02], "O1": [0.06, -0.06], "O2": [0.09, -0.09], "O3": [0.09, -0.09]}, "with_spin_orbit": {"sizes_of_spin_moments_μB": {"Fe": 4.02}}, "without_it_on_the_same_k_points": {"sizes_of_spin_moments_μB": {"Fe": 4.02}}, "list_of_orders": [{"order": "the ground state's order (spins opposed in half of the Fe–Fe pairs at 4.65 Å and half at 5.60 Å)", "energy_meV_per_magnetic_atom": -6.7}, {"order": "parallel spins", "energy_meV_per_magnetic_atom": 0}, {"order": "spins opposed in all of the Fe–Fe pairs at 4.65 Å and half at 5.60 Å", "energy_meV_per_magnetic_atom": 0.1}, {"order": "spins opposed in none of the Fe–Fe pairs at 4.65 Å and half at 5.60 Å", "energy_meV_per_magnetic_atom": 1.0}]}, "ground_state": {"method": "r²SCAN+U", "program": "dft", "energy_above_hull_meV_per_atom": 14}, "notes_on_the_results": {"notes": ["By their coarse meshes of k-points, the list's energies can be several meV off.", "Spins are opposed in half of the Fe–Fe pairs at 4.65 Å and in half at 5.60 Å. The spins form (100) layers 2.3 Å apart, two up and two down.", "This is the lowest state found from eight collinear starts. The list's distances and energies, per Fe, are from rougher runs with fewer k-points, on the structure relaxed from parallel spins. With the full k-points, and relaxed only where that promised a gain, this state lies 6.6 meV per Fe below parallel spins. Relaxing this order promised next to no gain, so its structure is the one to which the parallel start relaxed. The list leaves out further states, from +2.3 up."]}}